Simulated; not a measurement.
{"formula": "Ba2SeS", "space_group": "R-3m", "property": "point defect", "of": {"defect": "interstitial S"}, "method": {"name": "r²SCAN+rVV10 supercell at one k-point, searched from several starting structures in PBEsol, corrected for its size, and set against HSE06's band edges", "program": "VASP 6.6.1, with our DFT code for the band edges and the permittivity, and pydefect 0.10.1 for the correction"}, "notes": ["Charges from +2 to −2 were calculated, in a supercell of 48 atoms whose images lie 12.2 Å apart. There, at one mean-value k-point, away from Γ, VASP relaxed 18 defect structures with PBEsol, and then, with r²SCAN+rVV10, the best at each charge that the defect held. A relaxation stops, often at its first step in the second functional, once it is predicted to gain under 4 meV more in the first or 8 meV in the second, and that gain is counted. One that runs out of steps may have up to 50 meV left. The size correction (after Kumagai and Oba) uses a static permittivity of 12.3 to 12.4 by axis.", "The remaining notes are on the crystal's structure and ground state.", "The gap in r²SCAN+rVV10 is typically 20 to 30% too narrow, by our tests."], "structure": {"cell": {"a": 4.595, "c": 22.526}, "sites": [["Ba", "6c", 0, 0, 0.2473], ["Se", "3a", 0, 0, 0], ["S", "3b", 0, 0, 0.5]], "relaxed_in": "r²SCAN+rVV10", "starting_structure": "a calculated one from the Alexandria database"}, "values": {"host_band_gap_eV": 2.9, "stable_charges": [2, 0, -2], "further_charges_may_be_stable": true, "transition_levels": [{"charges": "+2/0", "above_valence_band_eV": 0.34, "below_conduction_band_eV": 2.56}, {"charges": "0/-2", "above_valence_band_eV": 2.54, "below_conduction_band_eV": 0.37}], "formation_energy_with_fermi_level_at_valence_band_top_eV": {"+2": 0.39, "+1": 0.76, "0": 1.07, "-2": 6.14}, "formation_energy_with_fermi_level_in_mid_gap_eV": 1.07, "growth_for_these_energies": {"favours_the_defect": "most", "chemical_potentials_from_elements_at_0_K_eV": {"S": -0.24}, "in_equilibrium_with": ["solid BaS from the Materials Project", "solid BaSe from the Materials Project", "solid BaSe₃ from the Materials Project"]}, "opposite_growth": {"chemical_potentials_from_elements_at_0_K_eV": {"S": -4.9}, "in_equilibrium_with": ["elemental Ba", "solid BaS from the Materials Project"], "adds_to_formation_energy_eV": 4.65}}, "ground_state": {"method": "r²SCAN+rVV10", "program": "our DFT code", "energy_above_hull_meV_per_atom": 4, "magnetic_order": "none"}, "notes_on_the_results": {"notes": ["Aligned by the mean electrostatic potential, HSE06's valence-band top lies 0.35 eV below r²SCAN+rVV10's, and its conduction-band bottom 0.28 eV above r²SCAN+rVV10's, whose gap is 2.27 eV with the supercell's settings. Unless it is said below, a deep level stays put while those edges move, so its depth changes by that edge's shift.", "The level (+2/0) takes more than one electron at once, but there the charge +1 lies 0.03 eV higher, so near that a negative U isn't shown. The level (0/−2) takes more than one electron at once (negative U), and there the charge −1 lies 0.27 eV higher with its hole self-trapped (and its self-interaction taken out).", "At a charge of −2, it has 4 Ba at 2.82 Å, 1 Se at 3.22 Å and 3 S at 3.24 Å. At a charge of 0, it has 1 S at 2.08 Å, and one S atom has moved 0.9 Å away from it. At a charge of +2, it has 3 Se at 2.44 to 2.57 Å and 1 Ba at 2.86 Å.", "These energies put the crystal 4 meV per atom above its competing phases of other formulas, which is within the functional's error, so it is taken as level with them, which narrows the chemical potentials' range or fixes them. From its element at 0 K, whatever else that would form, it costs 0.25 eV less.", "The following capture's numbers are only for information, and aren't settled, since one of its two states is never stable. At a charge of −1 the defect can capture an electron from the conduction-band bottom, which frees 0.64 eV. The atoms then move, by 4.3 amu^½ Å in mass-weighted distance, and give 0.61 eV to phonons, so the emission peaks at 0.02 eV. Of that relaxation, 0.13 eV is the correction for the cell's size, mostly for the ions' polarisation beyond it. The motion and its forces are only those within the cell. By the forces that set off that motion, the phonons' mean energy is 23 meV, and so the Huang–Rhys factor is 26. That makes the band 0.28 eV wide at half its height in the cold, and 0.43 eV at 300 K. The two states' parabolas cross 0.00 eV up, which is the classical barrier to capture without light. Any error in HSE06's gap passes into these energies. This capture is at the level (−1/−2), 2.27 eV above the valence-band top and 0.64 eV below the conduction-band bottom. That isn't among the levels above, since the state at a charge of −1 misses being stable by 0.27 eV where it comes nearest. In that state the hole traps itself. 38% of its orbital is on one S, with 33% on one Se and 8% on one Ba nearby. The S's 4 bonds to Ba, of 2.82 Å, lengthen by between 0.02 and 0.18 Å. The S moves 0.33 Å relative to those neighbours.", "With the Fermi level at the valence-band top, the formation energy is 3.88 eV at a charge of −1. By these runs that charge is never stable.", "The level (+2/0) lies inside r²SCAN's own valence band, and would leave the gap if it moved with that edge to HSE06's. Only its likeliest places were calculated, so a lower one may have been missed. Only the nearest neighbours are listed, so longer bonds may be left out. HSE06 often makes so wide a gap too narrow, by a few tenths of an eV or, in the widest, by over 2 eV, so levels may lie further from one edge or both than is given, and one just inside the true gap may be missed. The edges' error also passes into the formation energies of charged states, and of those with a shallow or localised carrier."], "on_the_method": {"known_error": "This sort of defect wasn't checked systematically, but donors' levels deeper than 0.1 eV were 0.4 eV from measured ones on average, and anion vacancies' 0.6 eV; formation energies were 0.5 eV off for Schottky and Frenkel pairs, nearly all in halides, and a like calculation of neutral oxygen vacancies was 0.8 eV off."}}, "run_times": {"this_property": ["Our DFT code, r²SCAN single point, 2 runs (4 atoms): 4 s (64 k-points) and 5 s (256 k-points) on 4 vCPUs (AMD EPYC).", "Our DFT code, r²SCAN single point with band energies, 2 runs (4 atoms, 64 k-points): 5 s (bands at 9 k-points) and 6 s (bands at 48 k-points) on 4 vCPUs (AMD EPYC).", "Our DFT code, HSE06 single point (4 atoms, 64 k-points): 10 s on 16 vCPUs (Intel Xeon).", "Our DFT code, r²SCAN single point with band energies (4 atoms, 196 k-points, bands at 4 k-points): 10 s on 4 vCPUs (Intel Xeon).", "Our DFT code, r²SCAN DFPT Γ-point phonons, permittivity and Born charges with their ground state (4 atoms, 108 k-points, further k-points of its own for the field's response): 57 s on 4 vCPUs (Intel Xeon).", "pydefect, finite-size charge corrections, 25 runs: 1 to 2 s each on 4 vCPUs (AMD EPYC), summing to 48 s.", "Its runs, timed or not, include those on the perfect crystal, and any on an element, but not those behind its hull of competing phases."]}}